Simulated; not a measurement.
{"formula": "La4NiO8", "space_group": "Cmmm", "property": "point defect", "of": {"defect": "O vacancy", "site": ["O", "4j", 0, 0.3123, 0.5]}, "method": {"name": "DD-RSH-CAM supercell at one k-point, with the atoms held where r²SCAN left them after a search in PBEsol, and corrected for its size", "program": "VASP 6.6.1, with our DFT code for the band gap and the permittivities, and pydefect 0.10.1 for the correction", "known_error": "Seven anion vacancies' levels were 0.2 eV from measured ones on average."}, "notes": ["VASP then ran DD-RSH-CAM on three of the defect's structures and on the perfect cell, with the atoms held. Those are the states that were stable in r²SCAN or might become so, and the hybrid hasn't tested any other charge. The valence-band top is the perfect cell's highest level, moved by r²SCAN's step from its k-point to the true top, and the gap of 3.3 eV is DD-RSH-CAM's by our DFT code. DD-RSH-CAM's share of exact exchange falls from 100% at short range to 17% at long range, which is the inverse of the crystal's electronic permittivity, and is half way between at 0.3 Å. Where a band edge is made of d levels whose shell isn't full, DD-RSH-CAM's gap can be far too wide: by 1 to 3 eV in the monoxides from MnO to NiO (Liu et al., 2020, J. Phys.: Condens. Matter 32, 015502). In our tests it is 0.7 eV too wide in TiO₂, whose shell is empty, and in LiCoO₂, whose cobalt has no moment, it is 6.5 eV where HSE06 gives 4.2.", "The host's Ni may turn high-spin beside a defect, which wasn't sought, so lower states may have been missed."], "caution": "Some of these results are doubtful; see the notes after them.", "structure": {"cell": {"a": 5.306, "b": 12.715, "c": 5.313}, "sites": [["La", "4i", 0, 0.3675, 0], ["La", "4j", 0, 0.1336, 0.5], ["Ni", "2a", 0, 0, 0], ["O", "4i", 0, 0.1569, 0], ["O", "4j", 0, 0.3123, 0.5], ["O", "8o", 0.2483, 0, 0.2372]], "relaxed_in": "r²SCAN", "starting_structure": "a calculated one from the Alexandria database"}, "values": {"stable_charges": null, "transition_levels": null}, "ground_state": {"method": "r²SCAN", "program": "our DFT code", "energy_above_hull_meV_per_atom": 53, "magnetic_order": "none"}, "notes_on_the_results": {"notes": ["By its imaginary polar vibration the perfect crystal would distort at 0 K, and these numbers are for the undistorted form.", "Charges from +2 to 0 were calculated, in a supercell of 78 atoms whose images lie 10.6 Å apart. There, at one mean-value k-point, away from Γ, VASP relaxed seven defect structures with PBEsol, and then, with r²SCAN, the best at each charge that the defect held. A relaxation stops, often at its first step in the second functional, once it is predicted to gain under 4 meV more in the first or 8 meV in the second, and that gain is counted. One that runs out of steps may have up to 50 meV left. The size correction (after Kumagai and Oba) uses a static permittivity taken as 22 to over 200 by axis. In our DFT code's perturbation theory with r²SCAN a polar vibration is imaginary, at 46i cm⁻¹, so the crystal has no static permittivity of its own, and that vibration is taken as real and very soft. Of three sites it is on the one that is lowest at a charge of +2, by 0.44 and 1.91 eV in PBEsol. Its other charges were started only there, and on another site its levels may differ.", "Its levels in DD-RSH-CAM aren't settled, since not every run finished soundly.", "Counting from the valence-band top, the study from r²SCAN's energies, in HSE06's gap of 2.2 eV, has (+2/+1) at 1.10 eV; (+1/0) not settled. That puts (+2/+1) 1.09 eV below HSE06's conduction-band bottom.", "These further numbers aren't settled. By DD-RSH-CAM's own states, at +2 and +1, the charge is +1 throughout the gap.", "The remaining notes are on the crystal's structure and ground state.", "At its size, the gap in r²SCAN is typically 20 to 40% too narrow, by our tests, and can be under half the real one."]}, "run_times": {"this_property": ["Our DFT code, r²SCAN DFPT permittivity and Born charges with their ground state (13 atoms, 120 k-points, further k-points of its own for the field's response): 40 s on 16 vCPUs (Intel Xeon).", "Our DFT code, RPA@r²SCAN dielectric matrix at one q-point with its ground state (13 atoms, 4 k-points, 748 empty bands, 150 eV screening cutoff): 18 s on 16 vCPUs (Intel Xeon).", "Our DFT code, DD-RSH-CAM single point (13 atoms, 90 k-points): 83 s on 16 vCPUs (Intel Xeon).", "Our DFT code, DD-RSH-CAM's screened stand-in single point with band energies (13 atoms, 90 k-points, bands at 4 k-points): 4.0 min on 16 vCPUs (Intel Xeon).", "Our DFT code, r²SCAN single point (13 atoms, 75 k-points): 7 s on 4 vCPUs (Intel Xeon).", "Our DFT code, HSE06 single point with band energies (13 atoms, 90 k-points, bands at 4 k-points): 2.6 min on 16 vCPUs (Intel Xeon).", "Our DFT code, r²SCAN single point with band energies (13 atoms, 162 k-points, bands at 4 k-points): 13 s on 4 vCPUs (Intel Xeon).", "Our DFT code, r²SCAN DFPT Γ-point phonons, permittivity and Born charges with their ground state (13 atoms, 120 k-points, further k-points of its own for the field's response): 37 s on 16 vCPUs (AMD EPYC).", "pydefect, finite-size charge corrections, 9 runs: 2 to 4 s each on 4 vCPUs, summing to 30 s.", "Its runs, timed or not, include those on the perfect crystal, and the semilocal search for the defect's structures."]}}